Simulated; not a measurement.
{"formula": "KMg2FeAlSi3O12", "space_group": "P1", "property": "effective masses", "method": {"name": "r²SCAN+U without spin–orbit coupling or phonons, as the bare bands' conductivity masses, averaged over each edge's carriers at 300 K", "program": "The DFT code and BoltzTraP2 26.3.1"}, "notes": ["A carrier's mass is the harmonic mean over directions.", "The distance to the next band is the least at one k-point, among the states within 0.1 eV of the edge.", "The moments are held in their order, which a real crystal may have lost at 300 K. Another order, even of nearly the same energy, can halve or double a heavy mass.", "Values are capped at 50 mₑ. A heavier mass is only rough, and the interpolation's noise can make it far too light.", "These masses can depend strongly on the U, and with the same U two codes differed by a quarter in one of our tests. Real carriers in such a crystal may hop as small polarons, which are left out.", "The remaining notes are on the crystal's structure and ground state.", "In our tests on oxides, the gap in r²SCAN with a U missed measured ones by 0.5 eV on average, and was about as often too wide as too narrow.", "r²SCAN+U can choose the wrong magnetic order, or give one to a crystal that really has none."], "caution": "Some of these results are doubtful; see the notes after them.", "structure": {"cell": {"a": 5.241, "b": 5.277, "c": 10.202, "alpha": 85.88, "beta": 81.14, "gamma": 60.61}, "sites": [["K", "1a", 0.0018, 0.0048, -0.0094], ["Mg", "1a", 0.1655, 0.6844, 0.4694], ["Mg", "1a", 0.8438, 0.3288, 0.4685], ["Fe", "1a", 0.4979, 0.0036, 0.4684], ["Al", "1a", 0.6015, 0.6791, 0.1967], ["Si", "1a", 0.2686, 0.3403, 0.1933], ["Si", "1a", 0.411, 0.3317, 0.7449], ["Si", "1a", 0.7463, 0.6674, 0.7451], ["O", "1a", 0.0609, 0.504, 0.8052], ["O", "1a", 0.1771, 0.0109, 0.5651], ["O", "1a", 0.2122, 0.3384, 0.359], ["O", "1a", 0.3724, 0.5741, 0.1407], ["O", "1a", 0.4631, 0.3343, 0.5847], ["O", "1a", 0.5124, 0.0227, 0.1362], ["O", "1a", 0.5411, 0.6791, 0.3723], ["O", "1a", 0.5589, 0.0003, 0.8031], ["O", "1a", 0.5649, 0.4965, 0.8032], ["O", "1a", 0.8053, 0.6655, 0.5858], ["O", "1a", 0.8205, 0.0044, 0.3841], ["O", "1a", 0.9623, 0.4309, 0.139]], "relaxed_in": "r²SCAN+U (U = 2.5 eV on Fe)", "starting_structure": "a calculated one from the Materials Project"}, "values": {"electron_mass_mₑ": 26, "electron_masses_by_direction_mₑ": {"at 16° from b": 14, "at 18° from the normal to the bc plane": 24, "normal to the ab plane": "over 50"}, "electron_density_of_states_mass_mₑ": 11, "effective_density_of_conduction_states_at_300_K_per_cm3": 9.5e+20, "distance_to_the_next_conduction_band_of_its_spin_eV": 0.89, "hole_mass_mₑ": 4.5, "hole_masses_by_direction_mₑ": {"along a": 1.5, "normal to the ac plane": "over 50", "normal to the ab plane": "over 50"}, "hole_density_of_states_mass_mₑ": 11, "effective_density_of_valence_states_at_300_K_per_cm3": 8.9e+20, "distance_to_the_next_valence_band_of_its_spin_eV": 0.17}, "ground_state": {"method": "r²SCAN+U", "program": "dft", "energy_above_hull_meV_per_atom": 33, "magnetic_order": "antiferromagnetic"}, "notes_on_the_results": {"notes": ["Electrons: 13.9 mₑ at 16° from b, 23.7 at 18° from the normal to the bc plane and 2000 normal to the ab plane, with a harmonic mean of 26.1. Their density-of-states mass, with all bands and valleys, is 11.3 mₑ. At the edge's own wavevector, the next band of its spin lies 0.95 eV higher. Among the states within 0.1 eV of the edge, that vertical distance falls to about 0.89 eV.", "Holes: 1.52 mₑ along a, 150 normal to the ac plane and 3000 normal to the ab plane, with a harmonic mean of 4.52. Their density-of-states mass, with all bands and valleys, is 10.8 mₑ. At the edge's own wavevector, the next band of its spin lies 0.28 eV lower. Among the states within 0.1 eV of the edge, that vertical distance falls to about 0.17 eV.", "The gap of these bands, 1.74 eV, is well under HSE06's, 2.98, but HSE06 can overstate the gaps of such compounds, so either may be the nearer.", "The magnetic cell is twice as large as the crystal's primitive cell. That folds the bands, so the next band can be the same one, brought from another wavevector."], "on_the_method": {"known_error": "We have no test on magnets or on bands as narrow as its electrons' and holes', whose masses depend strongly on the functional and the U, and whose real carriers often hop as small polarons."}}, "run_times": {"this_property": ["r²SCAN+U single point with band energies, 6 runs (40 atoms, 84 k-points, spin-polarised): from 63 s (bands at 68 k-points) to 14 min (bands at 320 k-points) on 16 vCPUs, summing to 47 min.", "BoltzTraP2, band interpolation and Boltzmann transport (40 atoms, 10 bands, 606 irreducible k-points): 6 s on 4 vCPUs (AMD EPYC).", "Together these used 12 vCPU-hours."]}}